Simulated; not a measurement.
{"formula": "Y2C", "space_group": "R-3m", "property": "plasma frequency and Fermi velocity", "method": {"name": "r²SCAN+rVV10", "program": "The DFT code and BoltzTraP2 26.3.1", "known_error": "In our tests on 28 metals, its plasma frequencies missed the measured ones by 13% in the median and were mostly too high, most of all in the magnets Fe and FeSn, at 1.7 and 2.6 times the measured."}, "notes": ["BoltzTraP2 interpolated the bands from 290 irreducible k-points. The sums over the Fermi surface are at 300 K, without spin–orbit coupling. The plasma frequency is Drude's, unscreened. All electrons are taken to have one mean free path λ, which isn't calculated. Correlations that make electrons heavier are left out.", "These are the figures of the magnetic order that is given, and can change much with that order."], "caution": "The crystal's structure or ground state is in some doubt; see the notes after the results.", "values": {"plasma_frequency_eV": 2.49, "rms_fermi_velocity_1e5_m_per_s": 3.65, "resistivity_times_mean_free_path_1e-16_ohm_m2": 29.3, "lowest_plasma_frequency_eV": 1.7, "highest_plasma_frequency_eV": 2.8, "resistivity_times_mean_free_path_along_best_axis_1e-16_ohm_m2": 23.0, "resistivity_times_mean_free_path_along_worst_axis_1e-16_ohm_m2": 64.2, "spin_polarisation_of_current_percent": -13}, "structure": {"cell": {"a": 3.609, "c": 18.311}, "sites": [["Y", "6c", 0, 0, 0.2601], ["C", "3a", 0, 0, 0]], "relaxed_in": "r²SCAN+rVV10", "starting_structure": "a measured one from the Crystallography Open Database"}, "ground_state": {"method": "r²SCAN+rVV10", "program": "dft", "energy_above_hull_meV_per_atom": 0, "magnetic_order": "ferromagnetic"}, "notes_on_the_results": {"notes": ["The plasma frequency is 2.80 eV in the ab plane and 1.70 along c, with a root mean square of 2.49.", "The resistivity times λ is 23.0 × 10⁻¹⁶ Ω m² in the ab plane and 64.2 along c, with a harmonic mean of 29.3.", "The mean plasma frequency is 1.64 eV for the majority spin and 1.87 eV for the minority spin, which add in squares. In these sums the two spins have 0.19 and 0.21 states per eV and atom, with root-mean-square velocities of 3.50 and 3.79 × 10⁵ m/s. With one relaxation time, the current's spin polarisation is 13%, in favour of the minority spin.", "The remaining notes are on the crystal's structure and ground state.", "Learned potentials relaxed some other structures of this formula and put them higher, and DFT didn't calculate them, so one may still be lower.", "DFT often gives a metal weak moments that the real one lacks, so this one's may not be real."]}, "run_times": {"this_property": ["r²SCAN+rVV10 single point with band energies, 3 runs (3 atoms, 2,916 k-points, spin-polarised): from 16 s (bands at 290 k-points) to 36 s (bands at 132 k-points) on 16 vCPUs, summing to 72 s.", "BoltzTraP2, band interpolation and Boltzmann transport, 2 runs (3 atoms, 4 bands): 3 s (132 irreducible k-points) and 4 s (290 irreducible k-points) on 4 vCPUs (Intel Xeon).", "Together these used 20 vCPU-minutes."]}}